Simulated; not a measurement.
{"formula": "K3P6N11", "space_group": "P4_132", "property": "point defect", "of": {"defect": "Sr on K's site", "site": ["K", "8c", 0.7506, 0.7506, 0.7506]}, "method": {"name": "r²SCAN supercell at one k-point, searched from several starting structures in PBEsol, corrected for its size, and set against HSE06's band edges", "program": "VASP 6.6.1, with our DFT code for the band edges and the permittivity, and pydefect 0.10.1 for the correction"}, "notes": ["This Sr has its usual valence at a charge of +1, so at −1 the last electrons may be trapped on the host's atoms beside it. Only the nearest neighbours are listed, so longer bonds may be left out.", "The remaining notes are on the crystal's structure and ground state.", "The gap in r²SCAN is typically 20 to 30% too narrow, by our tests."], "caution": "Some of these results are doubtful; see the notes after them.", "structure": {"cell": {"a": 10.409}, "sites": [["K", "4a", 0.375, 0.375, 0.375], ["K", "8c", 0.7506, 0.7506, 0.7506], ["P", "24e", 0.0334, 0.8221, 0.5516], ["N", "8c", 0.2037, 0.2037, 0.2037], ["N", "12d", 0.125, 0.1976, 0.4476], ["N", "24e", 0.0139, 0.3556, 0.2791]], "relaxed_in": "r²SCAN", "starting_structure": "a calculated one from the Materials Project"}, "values": {"stable_charges": null, "transition_levels": null, "formation_energy_with_fermi_level_at_valence_band_top_eV": null, "formation_energy_with_fermi_level_in_mid_gap_eV": null}, "ground_state": {"method": "r²SCAN", "program": "our DFT code", "energy_above_hull_meV_per_atom": 0, "magnetic_order": "none"}, "notes_on_the_results": {"notes": ["Charges from +1 to −3 were calculated, in a supercell of 80 atoms whose images lie 10.4 Å apart. There, at one mean-value k-point, away from Γ, VASP relaxed 22 defect structures with PBEsol, and then, with r²SCAN, the best at each charge that the defect held. A relaxation stops, often at its first step in the second functional, once it is predicted to gain under 4 meV more in the first or 8 meV in the second, and that gain is counted. One that runs out of steps may have up to 50 meV left. The size correction (after Kumagai and Oba) uses a static permittivity of 8.5. Of two sites it is on the one that is lowest at a charge of +1, by 1.49 eV in PBEsol. Its other charges were started only there, and on another site its levels may differ.", "The band edges are HSE06's, by our DFT code, 5.4 eV apart. Aligned by the mean electrostatic potential, HSE06's valence-band top lies 0.64 eV below r²SCAN's, and its conduction-band bottom 0.17 eV above r²SCAN's, whose gap is 4.58 eV with the supercell's settings. Unless it is said below, a deep level stays put while those edges move, so its depth changes by that edge's shift.", "The defect's levels aren't settled, since at a charge of −3 the whole cell rearranged. Started from the same rearrangement, the perfect supercell gains nothing that matters in PBEsol, so the rearrangement is the defect's own, and reaches too far for this cell.", "The study goes on without counting those runs of the defect, so none of the numbers below is settled. As the Fermi level rises through the gap, the defect's charge goes from +1 to −1. (+1/−1) lies 3.94 eV above the valence-band top and 1.45 eV below the conduction-band bottom. It takes more than one electron at once (negative U), and there the charge 0 lies 0.76 eV higher with its electron self-trapped (and its self-interaction taken out). A missing state could only deepen the donor level.", "At a charge of +1, it has 6 N at 2.63 to 2.69 Å, where K had 6 N at 2.75 to 2.98 Å, and lies 0.4 Å off the site. At a charge of −1, it has 6 N at 2.59 to 2.78 Å and 1 P at 2.88 Å, where K had 6 N at 2.75 to 2.98 Å, and lies 0.3 Å off the site, and one P atom has moved 1.1 Å off its site.", "Formation energy, not settled: 0.46 eV with the Fermi level in mid-gap (−2.24 eV at the valence-band top and 0.25 eV at the conduction-band bottom), with chemical potentials, counted from the elements at 0 K, of −2.91 eV for Sr and −0.93 eV for K, in equilibrium with solid K₃P₇ (structure by analogy), solid K₂P₃ from the Materials Project and solid SrP₂N₄ from the Materials Project. By these energies the crystal can't form from N₂ at 1000 K and 1 bar (−1.03 eV for N), so the growth that needs the least of that gas is taken, whether or not it is the best. Where the energy is below zero, the defect would form until it had moved the Fermi level.", "At a charge of −3 at least one starting structure didn't settle, or rearranged the whole cell, and is left out.", "These further numbers aren't settled. A state at a charge of −3 isn't counted, since the whole cell rearranged. If it is counted, then by r²SCAN's own states, at +1, 0, −1, −2 and −3, without the trapped one, (−1/−3) lies 0.12 eV below the conduction-band bottom. The distortion that traps the electron costs 2.24 eV, so that its light would peak at 2.46 eV."], "on_the_method": {"known_error": "Twenty donors' levels were 0.15 eV from measured ones on average, but the seven deeper than 0.1 eV were 0.4 off and the worst 1.4; formation energies were 0.5 eV off for Schottky and Frenkel pairs, nearly all in halides, and a like calculation of neutral oxygen vacancies was 0.8 eV off."}}, "run_times": {"this_property": ["Our DFT code, r²SCAN single point (80 atoms, 3×3×3 k-mesh): 14 s on 16 vCPUs (Intel Xeon).", "Our DFT code, HSE06 single point (80 atoms, 4 k-points): 1.7 min on 32 vCPUs (Intel Xeon).", "Our DFT code, r²SCAN single point with band energies (80 atoms, 3×3×3 k-mesh, bands at 4 k-points): 13 s on 16 vCPUs (AMD EPYC).", "Our DFT code, r²SCAN DFPT Γ-point phonons, permittivity and Born charges with their ground state (80 atoms, 3×3×3 k-mesh, further k-points of its own for the field's response): 4.7 min on 16 vCPUs (AMD EPYC).", "pydefect, finite-size charge corrections, 34 runs: 2 to 4 s each on 4 vCPUs, summing to 83 s.", "Its runs, timed or not, include those on the perfect crystal, and any on an element, but not those behind its hull of competing phases."]}}